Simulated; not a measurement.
{"formula": "TmPO4", "space_group": "I4_1/amd", "property": "relaxed structure and ground state", "method": {"name": "AM05", "program": "VASP 6.6.1", "in_general": "The crystal is relaxed with density functional theory in VASP, a plane-wave PAW code, using AM05, a GGA functional, with spin. DFT starts from a learned potential's guess (PET-MAD or PET-OMat) where that lies near the starting structure, and from the starting structure too where the guess goes far. A few collinear magnetic orders are tried wherever a moment survives, and the relaxation keeps the starting symmetry unless such an order lowers it. All this is at 0 K, for perfectly ordered crystals, without zero-point energy, spin–orbit coupling, a Hubbard U or long-range dispersion forces. VASP gives the energies, forces and stresses, and our own optimiser moves the atoms and the cell, with the stress corrected for the finite cutoff.", "caveats": ["Holding 4f in the core can leave false steps in formation energy against La and Lu, which keep it in the valence. We haven't measured them in AM05. A frozen 4f shell overstates the lanthanides' contraction. In our r²SCAN tests against measured cells, insulators' volumes were typically 2% too large with Pr or Nd and 1 to 2% too small with Dy to Tm, against 0.5% too large with Y, La or Lu.", "Our PAW files hold the 4f electrons of Tm in the core, as those of a trivalent ion, so its 4f moments and levels are left out unless a method treats that shell by name."]}, "notes": ["Tm is calculated as trivalent, with its 4f electrons held in the core, so their moment and levels are left out.", "Holding 4f in the core can leave false steps in formation energy against La and Lu, which keep it in the valence. We haven't measured them in AM05. A frozen 4f shell overstates the lanthanides' contraction. In our r²SCAN tests against measured cells, insulators' volumes were typically 2% too large with Pr or Nd and 1 to 2% too small with Dy to Tm, against 0.5% too large with Y, La or Lu."], "values": {"volume_Å3_per_atom": 11.51, "density_g_per_cm3": 6.35, "band_gap_eV": 6.19, "least_direct_gap_eV": 6.19, "magnetic_order_without_4f_moments": "none"}, "structure": {"origin_choice": 2, "cell": {"a": 6.824, "c": 5.933}, "sites": [["Tm", "4a", 0, 0.75, 0.125], ["P", "4b", 0, 0.25, 0.375], ["O", "16h", 0, 0.0736, 0.2114]], "relaxed_in": "AM05", "starting_structure": "a measured one from the Crystallography Open Database", "before_relaxation": {"space_group": "I4_1/amd", "origin_choice": 2, "cell": {"a": 6.829, "c": 5.98}, "sites": [["Tm", "4a", 0, 0.75, 0.125], ["P", "4b", 0, 0.25, 0.375], ["O", "16h", 0, 0.072, 0.213]]}}, "measured": ["Measured at an unlisted temperature: a = 6.829 Å and c = 5.980 Å (Ni et al., American Mineralogist 80, 21, 1995; COD 9001659). The relaxed volume is 0.9% smaller. In the measured cell, the relaxed fractional coordinates put every atom within 0.02 Å of its measured place."], "notes_on_the_results": {"notes": ["Relaxed TmPO₄: space group I4_1/amd, 12 atoms in the primitive cell, 11.51 Å³ per atom, 6.35 g/cm³", "Neighbours: Tm has 8 O (4 at 2.27 and 4 at 2.33 Å) [distorted TmO₈ triangular dodecahedron]. P has 4 O at 1.55 Å. O has 1 P at 1.55 Å and 2 Tm at 2.27 and 2.33 Å. The shortest Tm–Tm distance is 3.72 Å.", "Elemental O couldn't be calculated in AM05, so there is no formation energy.", "Magnetism: no moments survive from a start with parallel spins. Tm's 4f moment is left out, since its 4f electrons are held in the core.", "Band gap (AM05): 6.19 eV, direct, at Γ."]}, "run_times": {"this_calculation": ["VASP, AM05 single point, 2 runs (12 atoms): 35 s (32 k-points, spin-polarised, light settings) and 40 s (144 k-points) on 16 vCPUs (AMD EPYC).", "The learned potential PET-OMat, finite-difference Hessian to precondition DFT's relaxation (12 atoms): 10 s on 4 vCPUs (Intel Xeon).", "VASP, AM05 relaxation (12 atoms, 32 k-points, 3 steps): 52 s on 16 vCPUs (AMD EPYC).", "VASP, AM05 single point with band energies (12 atoms, 4×4×4 k-mesh, bands at 53 k-points): 54 s on 16 vCPUs (AMD EPYC).", "Together these used 49 vCPU-minutes."]}}